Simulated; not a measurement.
{"formula": "CrFeCo6", "space_group": "P-6m2", "property": "relaxed structure and formation energy", "method": {"name": "r²SCAN", "program": "dft", "known_error": "On magnetic metals in our tests, it missed measured formation enthalpies by 0.08 eV per atom and volumes by 2% on average. Its competing phases and elements may have used any of our builds. Put on one zero, their energies agreed within 0.13 meV per atom in nine of ten, but about one magnetic run in fifty ended in another state."}, "notes": ["A learned potential took the relaxation's first steps, and DFT finished it. No distortion of lower symmetry was looked for, except any that an order of spins or orbitals brings, so the crystal may be unstable against one.", "The hull is built from a list of measured and predicted phases of these elements, in the same method. Most of those were relaxed by a learned potential and then loosely by DFT, which in a few left the potential's cell as it was.", "In our tests the cohesive energies of 22 transition metals missed by 0.4 eV per atom on average, and a compound carries its elements' errors in proportion.", "The states at the Fermi level are averaged over about 0.1 eV.", "A label such as Co1 counts that element's sites, in the structure's order.", "Our list of phases has no other structure of this formula, so none was compared.", "r²SCAN puts the magnetic metals Cr, Fe and Co too low in energy beside many of their compounds, so one that has been made can seem unstable, most of all where that element is among its competing phases. In our tests, the formation energies of CoSb, Co₂P, Zr₂Co, HfCo₂, FeGe, FeSi and Cr₃Si lay about 0.1 to 0.2 eV per atom above measured ones, but those of Pt's alloys with Cr or Fe (CrPt₃, FePt, FePt₃ and Fe₃Pt) lay about as far below.", "r²SCAN can give a metal moments that are too large, or that the real one lacks, and can choose the wrong order."], "values": {"formation_energy_eV_per_atom": 0.118, "energy_above_hull_meV_per_atom": 173, "cohesive_energy_eV_per_atom": 4.45, "band_gap_eV": 0.0, "states_at_fermi_level_per_eV_per_atom": 0.78, "unenhanced_sommerfeld_coefficient_mJ_per_K2_per_mol_of_atoms": 1.84, "density_g_per_cm3": 8.68, "volume_Å3_per_atom": 11.04, "magnetic_order": "ferrimagnetic", "kind_of_order_is_decided_in_this_method": true, "net_moment_μB_per_formula_unit": 9.05, "dimensions_of_bonding": 3, "is_polar": false, "nearest_neighbours_Å": {"Co–Co": 2.45, "Cr–Co": 2.5, "Fe–Co": 2.5}, "neighbours": {"Cr": "12 Co (6 at 2.50 and 6 at 2.51 Å) [anticuboctahedron]", "Fe": "12 Co at 2.50 Å [anticuboctahedron]", "Co1": "8 Co (6 at 2.48 and 2 at 2.52 Å), 2 Fe at 2.50 Å and 2 Cr at 2.50 Å [anticuboctahedron]", "Co2": "8 Co (2 at 2.45, 4 at 2.48 and 2 at 2.55 Å), 2 Fe at 2.50 Å and 2 Cr at 2.51 Å [anticuboctahedron]"}, "shortest_distances_of_other_pairs_Å": {"Cr–Fe": 3.53}, "lowest_mixture_of_other_formulas": [{"formula": "Co", "share_of_atoms": 0.583}, {"formula": "Fe3Co4", "space_group": "I4/mmm", "share_of_atoms": 0.292, "formation_energy_eV_per_atom": -0.189, "structure_is_from": "Alexandria"}, {"formula": "Cr", "share_of_atoms": 0.125}], "energy_above_that_mixture_meV_per_atom": 173}, "structure": {"cell": {"a": 5.007, "c": 4.067}, "sites": [["Cr", "1a", 0, 0, 0], ["Fe", "1d", "1/3", "2/3", 0.5], ["Co", "3j", 0.5014, 0.4986, 0], ["Co", "3k", 0.8301, 0.1699, 0.5]], "relaxed_in": "r²SCAN", "before_relaxation": {"source": "a calculated one from the Alexandria database", "space_group": "P-6m2", "cell": {"a": 5.012, "c": 4.017}, "sites": [["Cr", "1a", 0, 0, 0], ["Fe", "1d", "1/3", "2/3", 0.5], ["Co", "3j", 0.5004, 0.4996, 0], ["Co", "3k", 0.8324, 0.1676, 0.5]]}}, "notes_on_the_results": {"notes": ["The formation energy is relative to antiferromagnetic bcc Cr, ferromagnetic bcc Fe and ferromagnetic fcc Co (lower in r²SCAN than its usual form)."]}, "run_times": {"relaxation_and_ground_state": ["The learned potential PET-OMat, first guess at the structure, which DFT may not use (8 atoms): 9 s on 4 vCPUs (Intel Xeon).", "r²SCAN single point, 3 runs (8 atoms, spin-polarised): from 44 s to 7.4 min (both of those: 640 k-points, light settings) on 4 vCPUs (Intel Xeon), summing to 10 min.", "r²SCAN relaxation, 3 runs (spin-polarised): from 29 s (8 atoms, 576 k-points, 10 steps) to 43 s (8 atoms, 640 k-points, 6 steps) on 16 vCPUs (AMD EPYC), summing to 1.7 min.", "r²SCAN single point, 33 runs (8 atoms): from 10 s (640 k-points, light settings) to 98 s (640 k-points, spin-polarised, light settings) on 4 vCPUs, summing to 30 min.", "r²SCAN single point, 13 runs (spin-polarised): from 10 s (16 atoms, 320 k-points, light settings) to 1.9 min (8 atoms, 640 k-points, light settings) on 16 vCPUs, summing to 7.5 min.", "r²SCAN single point with band energies (8 atoms, 1,200 k-points, bands at 209 k-points, spin-polarised): 20 s on 16 vCPUs (AMD EPYC).", "Together these used 5.2 vCPU-hours."]}}